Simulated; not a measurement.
{"formula": "Sc4ZrIn2", "space_group": "P-1", "property": "magnetic ground state among collinear orders", "method": {"name": "r²SCAN", "program": "dft", "known_error": "On metals with no moment on V to Ni or in an f shell in our tests, it told rightly whether a magnet has a net moment or is an antiferromagnet in 4 of 7, gave moments to 7 of 18 that have no magnetic order, and made weak magnets' moments several times too large. Its competing phases and elements may have used any of our builds. Put on one zero, their energies agreed within 0.13 meV per atom in nine of ten, but about one magnetic run in fifty ended in another state."}, "notes": ["The moments are spins alone, and a site's is that within a sphere whose radius is about 0.4 of its atom's shortest bond.", "A label such as Sc2 counts that element's sites, in the structure's order."], "caution": "Some of these results are doubtful; see the notes after them.", "structure": {"cell": {"a": 6.114, "b": 7.853, "c": 7.892, "alpha": 118.36, "beta": 95.38, "gamma": 95.92}, "sites": [["Sc", "2i", 0.0311, 0.2567, 0.4254], ["Sc", "2i", 0.2129, 0.4598, 0.1865], ["Sc", "2i", 0.2982, 0.5831, 0.8603], ["Sc", "2i", 0.428, 0.1381, 0.7158], ["Zr", "2i", 0.2542, 0.0199, 0.0143], ["In", "2i", 0.0465, 0.8166, 0.2266], ["In", "2i", 0.4723, 0.7117, 0.5857]], "relaxed_in": "r²SCAN", "starting_structure": "a calculated one from the Alexandria database"}, "values": {"magnetic_order": "antiferromagnetic", "kind_of_order_is_decided_in_this_method": false, "net_moment_μB_per_formula_unit": 0.0, "site_moments_μB": {"Sc2": [0.2, -0.2], "Sc3": [0.1, -0.1], "Sc4": [0.19, -0.19], "Zr": [0.25, -0.25]}, "list_of_orders": [{"order": "the ground state's order (spins opposed in none of the Zr–Zr pairs at 3.04 Å, none at 3.09 Å, all of the Sc4–Zr pairs at 3.13 Å and all of the Sc2–Sc2 pairs at 3.92 Å)", "energy_meV_per_magnetic_atom": -1.0}, {"order": "spins opposed in none of the Zr–Zr pairs at 3.04 Å, all at 3.09 Å and none of the Sc2–Sc2 pairs at 3.92 Å (0.1 μB on Sc)", "energy_meV_per_magnetic_atom": -0.5}, {"order": "spins opposed in all of the Zr–Zr pairs at 3.04 Å and none at 3.09 Å (0.1 μB on Sc)", "energy_meV_per_magnetic_atom": -0.4}, {"order": "parallel spins on Zr with Sc1 opposed (no moment on Sc)", "energy_meV_per_magnetic_atom": 0}]}, "ground_state": {"method": "r²SCAN", "program": "dft", "energy_above_hull_meV_per_atom": 101}, "notes_on_the_results": {"notes": ["By their coarse meshes of k-points, the list's energies can be several meV off.", "The crystal's relaxation moved far from the starting structure.", "The magnetic order is undecided, since the lowest states are too close to rank with confidence. The values are for one of them. Spins are parallel out to 3.10 Å, and opposed in all of the Sc4–Zr pairs at 3.14 Å and in none of the Sc4–Sc4 pairs at 3.32 Å. DFT often gives a metal weak moments that the real one lacks, so this one's may not be real.", "This is the lowest state found from 17 collinear starts. The list's distances and energies, per magnetic atom, are from rougher runs with fewer k-points, on the structure relaxed from parallel spins. With the two compared states relaxed and with the full k-points, this state lies 2.5 meV per magnetic atom below the state whose large Zr spins are parallel. The list leaves out further states, from −0.4 up. The atoms that count as magnetic here are half of the Sc and all of the Zr."]}}